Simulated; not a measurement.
{"formula": "Ca2CoRhO6", "space_group": "P-1", "property": "relaxed structure and formation energy", "method": {"name": "r²SCAN", "program": "dft", "known_error": "On oxides and halides in our tests, it missed measured formation enthalpies by 0.07 eV per atom and volumes by 1% on average. Its competing phases and elements may have used any of our builds. Put on one zero, their energies agreed within 0.13 meV per atom in nine of ten, but about one magnetic run in fifty ended in another state."}, "notes": ["The hull is built from a list of measured and predicted phases of these elements, in the same method. Most of those were relaxed by a learned potential and then loosely by DFT, which in a few left the potential's cell as it was.", "In our tests the cohesive energies of 22 transition metals missed by 0.4 eV per atom on average, and a compound carries its elements' errors in proportion.", "The states at the Fermi level are averaged over about 0.1 eV.", "A label such as O1 counts that element's sites, in the structure's order.", "Through its 9 O, Ca shares faces with 1 Co and 1 Rh, edges with 6 Ca, 3 Co and 3 Rh, and corners with 6 Ca. Through its 6 O, Co shares faces with 2 Ca, edges with 6 Ca, and corners with 6 Rh. Through its 6 O, Rh shares faces with 2 Ca, edges with 6 Ca, and corners with 6 Co.", "Without a U, r²SCAN can turn an insulating oxide or halide with moments into a metal.", "The calculation leaves out spin–orbit coupling, which is strong on Rh, and can change or remove the moments, and with them the order and any gap.", "r²SCAN can give a metal moments that are too large, or that the real one lacks, and can choose the wrong order."], "caution": "Some of these results are doubtful; see the notes after them.", "structure": {"cell": {"a": 5.244, "b": 5.387, "c": 5.281, "alpha": 120.89, "beta": 118.61, "gamma": 89.69}, "sites": [["Ca", "2i", 0.2574, 0.7618, 0.5134], ["Co", "1a", 0, 0, 0], ["Rh", "1e", 0.5, 0.5, 0], ["O", "2i", 0.1525, 0.6661, 0.9054], ["O", "2i", 0.3165, 0.2167, 0.0429], ["O", "2i", 0.2719, 0.1719, 0.488]], "relaxed_in": "r²SCAN", "before_relaxation": {"source": "a calculated one from the Alexandria database", "space_group": "P-1", "cell": {"a": 5.42, "b": 5.467, "c": 5.47, "alpha": 119.46, "beta": 118.99, "gamma": 90.83}, "sites": [["Ca", "2i", 0.2673, 0.7687, 0.5212], ["Co", "1a", 0, 0, 0], ["Rh", "1e", 0.5, 0.5, 0], ["O", "2i", 0.1556, 0.6473, 0.9], ["O", "2i", 0.3006, 0.1946, 0.0052], ["O", "2i", 0.3051, 0.1963, 0.5065]]}}, "values": {"formation_energy_eV_per_atom": -1.899, "energy_above_hull_meV_per_atom": 89, "cohesive_energy_eV_per_atom": 5.04, "band_gap_eV": 0.0, "states_at_fermi_level_per_eV_per_atom": 0.38, "unenhanced_sommerfeld_coefficient_mJ_per_K2_per_mol_of_atoms": 0.9, "density_g_per_cm3": 5.27, "volume_Å3_per_atom": 10.65, "magnetic_order": "ferromagnetic", "kind_of_order_is_decided_in_this_method": true, "net_moment_μB_per_formula_unit": 2.0, "dimensions_of_bonding": 3, "is_polar": false, "nearest_neighbours_Å": {"Co–O": 1.89, "Rh–O": 1.97, "Ca–O": 2.26}, "neighbours": {"Ca": "9 O at 2.26 to 2.85 Å [3 more O at 3.10 to 3.13 Å]", "Co": "6 O at 1.89 Å [CoO₆ octahedron, angles 87 to 93°]", "Rh": "6 O (4 at 1.97 and 2 at 1.99 Å) [RhO₆ octahedron, angles 86 to 94°]", "O1": "1 Co at 1.89 Å, 1 Rh at 1.99 Å (Co–O–Rh 151°) and 3 Ca (1 at 2.26, 1 at 2.65 and 1 at 2.74 Å)", "O2": "1 Co at 1.89 Å, 1 Rh at 1.97 Å (Co–O–Rh 155°) and 3 Ca (1 at 2.28, 1 at 2.46 and 1 at 2.85 Å)", "O3": "1 Co at 1.89 Å, 1 Rh at 1.97 Å (Co–O–Rh 155°) and 3 Ca (1 at 2.28, 1 at 2.50 and 1 at 2.79 Å)"}, "shortest_distances_of_other_pairs_Å": {"Ca–Co": 3.16, "Ca–Rh": 3.21, "Ca–Ca": 3.67, "Co–Rh": 3.75}, "lowest_mixture_of_other_formulas": [{"formula": "Ca5Rh3O12", "space_group": "P-62m", "share_of_atoms": 0.667, "formation_energy_eV_per_atom": -2.113, "structure_is_from": "our own calculations"}, {"formula": "CaCo3O6", "space_group": "C2/m", "share_of_atoms": 0.333, "formation_energy_eV_per_atom": -1.74, "structure_is_from": "our own calculations"}], "energy_above_that_mixture_meV_per_atom": 89}, "notes_on_the_results": {"notes": ["DFT reaches this structure both by itself and after a learned potential has taken the relaxation's first steps. No distortion of lower symmetry was looked for, except any that an order of spins or orbitals brings, so the crystal may be unstable against one.", "In r²SCAN+U the crystal comes out antiferromagnetic instead.", "The formation energy is relative to fcc Ca, ferromagnetic fcc Co (lower in r²SCAN than its usual form), fcc Rh and O₂ molecules.", "Another structure of this formula, one from the Materials Project in space group C2, lies 112 meV per atom above the crystal."]}, "run_times": {"relaxation_and_ground_state": ["The learned potential PET-OMat, first guess at the structure, which DFT may not use (10 atoms): 12 s on 4 vCPUs (Intel Xeon).", "r²SCAN single point, 4 runs (10 atoms): from 21 s (252 k-points, light settings) to 27 s (100 k-points, spin-polarised) on 4 vCPUs (Intel Xeon), summing to 98 s.", "r²SCAN single point, 53 runs (spin-polarised): from 6 s (10 atoms, 6×6×6 k-mesh, light settings) to 4.7 min (40 atoms, 210 k-points) on 16 vCPUs, summing to 22 min.", "r²SCAN relaxation, 22 runs: from 22 s (10 atoms, 7×7×7 k-mesh, spin-polarised, 5 steps) to 14 min (20 atoms, 196 k-points, spin-polarised, 17 steps) on 16 vCPUs, summing to 40 min.", "r²SCAN single point with band energies, 3 runs (10 atoms, 10×10×10 k-mesh, spin-polarised): from 23 s (bands at 15 k-points) to 44 s (bands at 970 k-points) on 16 vCPUs (AMD EPYC), summing to 1.7 min.", "Together these used 17 vCPU-hours."]}}